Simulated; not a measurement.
{"formula": "Ta5Nb2W", "space_group": "Pbam", "property": "relaxed structure and formation energy", "method": {"name": "r²SCAN", "program": "dft", "known_error": "On alloys and other crystals with few anions or none in our tests, it missed measured formation enthalpies by 0.05 eV per atom and volumes by 1.5% on average. Its competing phases and elements may have used any of our builds. Put on one zero, their energies agreed within 0.13 meV per atom in nine of ten, but about one magnetic run in fifty ended in another state."}, "notes": ["A learned potential took the relaxation's first steps, and DFT finished it. No distortion of lower symmetry was looked for, except any that an order of spins or orbitals brings, so the crystal may be unstable against one.", "The values with spin–orbit coupling rest on a further run, with no atom moved. All the others leave it out.", "The hull is built from a list of measured and predicted phases of these elements, in the same method. Most of those were relaxed by a learned potential and then loosely by DFT, which in a few left the potential's cell as it was.", "In our tests the cohesive energies of 22 transition metals missed by 0.4 eV per atom on average, and a compound carries its elements' errors in proportion.", "The states at the Fermi level are averaged over about 0.1 eV.", "A label such as Ta1 counts that element's sites, in the structure's order.", "The formation energy is relative to bcc Ta, bcc Nb and bcc W.", "Our list of phases has no other structure of this formula, so none was compared."], "values": {"formation_energy_eV_per_atom": 0.029, "energy_above_hull_meV_per_atom": 64, "cohesive_energy_eV_per_atom": 7.55, "band_gap_eV": 0.0, "states_at_fermi_level_per_eV_per_atom": 0.97, "unenhanced_sommerfeld_coefficient_mJ_per_K2_per_mol_of_atoms": 2.3, "density_g_per_cm3": 14.82, "volume_Å3_per_atom": 17.85, "magnetic_order": "none", "formation_energy_with_spin_orbit_eV_per_atom": 0.028, "band_gap_with_spin_orbit_eV": 0.0, "states_at_fermi_level_with_spin_orbit_per_eV_per_atom": 0.98, "dimensions_of_bonding": 3, "is_polar": false, "nearest_neighbours_Å": {"Ta–Nb": 2.79, "Ta–W": 2.79, "Ta–Ta": 2.8}, "neighbours": {"Ta1": "2 W at 2.80 Å, 4 Nb at 2.87 Å and 8 Ta (2 at 2.89, 4 at 3.26 and 2 at 3.34 Å)", "Ta2": "8 Ta at 2.80 to 3.34 Å, 2 W at 2.81 and 3.40 Å and 4 Nb (2 at 2.88 and 2 at 3.19 Å)", "Ta3": "2 W at 2.79 Å, 4 Nb at 2.79 to 2.84 Å and 7 Ta at 3.00 to 3.26 Å", "Nb": "10 Ta at 2.79 to 3.19 Å, 1 Nb at 3.33 Å and 2 W at 3.34 Å", "W": "10 Ta (8 at 2.79 to 2.81 and 2 at 3.40 Å) and 4 Nb at 3.34 Å"}, "lowest_mixture_of_other_formulas": [{"formula": "Ta3W", "space_group": "Immm", "share_of_atoms": 0.5, "formation_energy_eV_per_atom": -0.064, "structure_is_from": "Alexandria"}, {"formula": "Ta2Nb3", "space_group": "C2/m", "share_of_atoms": 0.417, "formation_energy_eV_per_atom": -0.005, "structure_is_by_analogy": true}, {"formula": "Ta", "space_group": "P-42_1m", "share_of_atoms": 0.083, "formation_energy_eV_per_atom": -0.01, "lies_below_the_elements_reference": true, "structure_is_from": "the Materials Project"}], "energy_above_that_mixture_meV_per_atom": 64}, "structure": {"cell": {"a": 5.59, "b": 10.927, "c": 4.676}, "sites": [["Ta", "2a", 0, 0, 0], ["Ta", "4g", 0.1461, 0.2535, 0], ["Ta", "4h", 0.1586, 0.6128, 0.5], ["Nb", "4h", 0.157, 0.8705, 0.5], ["W", "2c", 0, 0.5, 0]], "relaxed_in": "r²SCAN", "before_relaxation": {"source": "a calculated one from the Alexandria database", "space_group": "Pbam", "cell": {"a": 5.617, "b": 10.967, "c": 4.689}, "sites": [["Ta", "2a", 0, 0, 0], ["Ta", "4g", 0.1485, 0.2531, 0], ["Ta", "4h", 0.1579, 0.6133, 0.5], ["Nb", "4h", 0.1572, 0.872, 0.5], ["W", "2c", 0, 0.5, 0]]}}, "notes_on_the_results": {"notes": ["No lower state came from starting with parallel or opposed spins."]}, "run_times": {"relaxation_and_ground_state": ["The learned potential PET-MAD, first guess at the structure, which DFT may not use (16 atoms): 12 s on 4 vCPUs (AMD EPYC).", "r²SCAN single point, 2 runs (16 atoms): 14 s (120 k-points, light settings) and 37 s (40 k-points, spin-polarised) on 4 vCPUs (Intel Xeon).", "r²SCAN single point, 18 runs: from 13 s to 39 s (both of those: 16 atoms, 120 k-points, spin-polarised, light settings) on 16 vCPUs (Intel Xeon), summing to 6.3 min.", "r²SCAN relaxation, 2 runs (16 atoms): 12 s (144 k-points, 7 steps) and 41 s (336 k-points, 5 steps) on 16 vCPUs.", "r²SCAN single point with band energies (16 atoms, 168 k-points, bands at 158 k-points): 29 s on 16 vCPUs (Intel Xeon).", "r²SCAN single point with density of states (16 atoms, 64 k-points, 512-point k-mesh for the density of states): 11 s on 16 vCPUs (Intel Xeon).", "r²SCAN+SOC single point with density of states (16 atoms, 64 k-points, 512-point k-mesh for the density of states): 55 s on 16 vCPUs (Intel Xeon).", "Together these used 2.4 vCPU-hours."]}}